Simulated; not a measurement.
{"material": "amorphous SiO₂/largely crystalline HfO₂ with an oxide layer of 75% Sc and 25% Al", "family": "dipole layers between amorphous silica and largely crystalline hafnia", "design": {"dopant": "Sc", "codopant": "Al", "share": 25}, "added_cations_1e14_per_cm2": {"Al": 1.81, "Sc": 5.44}, "method": "Learned potentials made this structure. NEP89 quenched the two films, and PET-MAD relaxed them, and then, with every mass set to 25 u, melted the middle of the stack at 5000 K, held it at 3200 K for 4.5 ps, cooled it to 1400 K in 9 ps and then to 100 K, and relaxed it. r²SCAN at 500 eV (PAW, Γ point, dipole correction) then relaxed it for up to 12 steps, towards 0.12 eV/Å. Atoms tagged 0 stayed where the potentials put them, and those tagged 2 moved as one body. The undoped stacks' and crystalline oxides' values were calculated beforehand in the DFT code, with the same PAW files. A threshold shift is the vacuum step of a blank, which is the same stack with a layer of HfO₂, less this stack's.", "check_against_measurements": "This method missed its check: for six elements, differences between mean shifts were 0.32 V off, where 0.25 was allowed and predicting no change gives 0.44. That supports a large change's direction, and not its size. The other quantities are unchecked. Measured with Al alone, in other stacks: +40 mV for each 10¹⁴/cm² (Suarez-Segovia et al., IEEE Electron Device Letters), and +0.12 V for 0.56 nm of its oxide (Zheng et al., IEEE Transactions on Electron Devices, 2022). Measured with Sc alone, in other stacks: −0.05 V for a whole film of its oxide, with fixed charge taken out (Adachi et al., ECS Transactions 11(4), 157, 2007).", "limits": "There is no silicon channel, gate metal or fixed charge, and the layer was put at the interface by hand. The potentials have no explicit long-range electrostatics. PET-MAD's energies favour large dipoles more than r²SCAN's do, so it probably exaggerates differences between layers. The slab's free faces can set its gap. The melt's height is fixed by an assumed volume for each oxide, which the added thickness mostly repeats.", "note": "This is one small glass. Its step scatters from glass to glass by 0.6 to 1.2 V, depending on the layer, so only the mean of many is a prediction. A state's shares are as the DFT code divides it among the atoms, and another division would give other shares.", "zero_of_the_shifts": "The blank only adds HfO₂ to HfO₂, which should shift nothing, yet its vacuum step lies 0.26 ± 0.05 V from that of the stack with no layer, for an unknown cause. So the zero of these shifts is unsure by about that much, and those from the blank were mostly more negative than the measured ones. This layer's mean shift is negative from the blank and positive from the stack with no layer, so the calculation doesn't show which way it moves a threshold.", "threshold_shift_of_all_cells_V": {"mean": -0.063, "standard_error": 0.067, "cells": 127, "mean_from_the_stack_with_no_layer": 0.198}, "r2SCAN": {"vacuum_step_hafnia_less_silica_eV": -1.759, "slab_gap_eV": 4.271, "highest_filled_state_shares": {"O": 0.95, "Si": 0.03, "Hf": 0.0, "Sc": 0.01, "Al": 0.0}, "lowest_empty_state_shares": {"O": 0.44, "Si": 0.0, "Hf": 0.38, "Sc": 0.17, "Al": 0.01}, "threshold_shift_V": -0.24, "largest_force_left_eV_per_angstrom": 0.099, "dopants": {"Al": {"effective_coordination_number": 3.97, "oxygen_bond_angstrom": 1.773, "share_of_its_oxygens_on_Si": 0.38, "share_of_its_oxygens_on_Hf": 0.5}, "Sc": {"effective_coordination_number": 4.56, "oxygen_bond_angstrom": 2.072, "share_of_its_oxygens_on_Si": 0.28, "share_of_its_oxygens_on_Hf": 0.68}}, "Si_O_Si_bridges": 44, "oxygens_on_one_Si": 8, "O_O_bonds": 0}, "HSE06_on_that_structure": {"vacuum_step_hafnia_less_silica_eV": -1.852, "slab_gap_eV": 5.431}, "structure_from_the_learned_potentials": {"cell_angstrom": [10.5, 10.5, 29.0], "elements": "O O O O Si O O Si O O O Si O O Si O O Si O O O O O O O O O O Si O Si O Si O O Si O Si O O O O Si O Si O O Si O O Si Si Si O O Si O O O O O Si Si O Si Si O Si Si Si O O O O O O O O O O O Hf Hf O Hf Hf O O O O O O O O O O O O O Hf O Hf O Hf O O O Hf O O O O Hf O O O O O Hf O Hf O Hf Hf Hf Hf Hf Hf Hf Hf O O O Hf Hf O O Hf O O O Hf O Hf O Sc Sc O O Sc O O O O Al O O O O Sc O Sc Sc Al", "tags": "10111101010011110011001101001001100010001001010101010111000000010100100111211111222121211122212122222212121112221111221211211111212212222222111211111111111111111111", "positions_angstrom": [[0.909, 1.853, 10.093], [8.316, 8.392, 5.635], [2.977, 3.448, 11.399], [0.36, 8.662, 13.7], [0.868, 2.008, 13.237], [0.013, 7.668, 11.278], [6.318, 6.711, 5.456], [3.241, 1.876, 11.652], [1.421, 1.264, 5.71], [5.639, 3.583, 11.229], [6.534, 1.057, 6.135], [5.37, 5.598, 6.148], [4.366, 9.347, 10.324], [4.26, 5.277, 9.914], [8.877, 10.13, 11.278], [10.337, 2.71, 12.216], [9.181, 1.003, 5.776], [1.27, 0.757, 9.007], [6.1, 0.958, 10.688], [7.237, 2.254, 12.872], [0.269, 9.429, 5.911], [5.67, 9.144, 5.943], [8.258, 9.83, 12.714], [3.079, 7.444, 9.213], [2.613, 5.385, 7.751], [1.738, 3.105, 14.106], [7.86, 4.992, 8.312], [8.038, 2.604, 7.493], [4.276, 4.487, 11.319], [3.978, 0.631, 5.911], [2.709, 4.539, 6.367], [9.14, 5.851, 10.498], [2.848, 8.752, 10.156], [3.137, 3.019, 6.664], [5.168, 0.045, 8.208], [8.206, 8.943, 8.535], [1.681, 9.742, 9.56], [0.126, 0.5, 6.294], [1.202, 4.577, 5.775], [2.591, 0.856, 8.08], [2.074, 1.163, 12.502], [9.595, 8.329, 7.957], [6.825, 8.054, 6.218], [4.033, 5.26, 12.725], [2.78, 1.459, 6.579], [3.661, 1.268, 10.238], [8.992, 4.563, 5.973], [10.106, 6.188, 11.759], [10.44, 6.802, 5.982], [4.564, 1.781, 12.689], [10.389, 5.257, 6.455], [0.763, 8.808, 12.104], [3.793, 6.082, 8.592], [0.014, 10.133, 11.561], [9.405, 3.484, 9.81], [6.032, 2.129, 11.858], [3.939, 5.173, 5.479], [8.042, 10.459, 7.97], [7.034, 8.044, 7.846], [0.086, 0.824, 7.906], [4.993, 6.322, 7.549], [9.786, 8.22, 6.341], [7.77, 4.099, 6.963], [8.271, 9.106, 10.138], [9.235, 4.966, 9.182], [4.896, 0.274, 9.8], [6.305, 4.276, 6.304], [5.329, 0.082, 6.585], [9.943, 2.296, 10.695], [7.97, 1.132, 6.858], [10.423, 5.112, 8.09], [2.336, 8.595, 11.724], [4.655, 7.105, 19.913], [9.461, 2.03, 18.025], [5.749, 7.075, 23.49], [9.631, 0.052, 16.404], [3.465, 3.825, 16.047], [4.583, 3.576, 19.91], [4.716, 9.334, 17.685], [7.175, 9.053, 17.241], [8.512, 1.823, 21.727], [1.792, 8.82, 23.116], [4.378, 0.072, 22.016], [4.536, 0.059, 19.889], [9.626, 3.573, 22.016], [5.812, 5.416, 19.443], [5.79, 5.318, 21.534], [1.904, 5.427, 17.92], [1.597, 1.944, 17.475], [6.971, 3.633, 19.0], [8.191, 7.069, 23.542], [2.94, 0.071, 23.54], [3.263, 5.322, 21.728], [7.166, 5.422, 16.723], [0.499, 7.073, 23.488], [4.111, 0.604, 15.7], [5.749, 3.571, 23.491], [0.542, 8.819, 21.531], [2.94, 3.571, 23.544], [1.791, 5.321, 23.116], [8.191, 0.07, 23.54], [7.044, 8.82, 23.117], [10.486, 7.034, 19.93], [1.792, 1.819, 23.116], [4.048, 6.646, 15.732], [0.54, 5.322, 21.53], [9.821, 0.103, 19.813], [0.598, 8.894, 19.358], [4.643, 5.092, 17.891], [3.263, 1.822, 21.727], [8.514, 8.82, 21.727], [8.511, 5.322, 21.726], [8.535, 0.026, 18.165], [1.81, 3.52, 19.586], [9.793, 3.609, 19.902], [9.456, 8.627, 18.242], [8.19, 3.573, 23.543], [5.79, 1.813, 21.534], [2.365, 6.863, 16.634], [0.539, 1.812, 21.532], [3.217, 3.595, 18.118], [7.04, 7.042, 19.004], [7.042, 1.819, 23.118], [5.8, 8.81, 19.335], [8.272, 7.209, 17.302], [0.465, 5.17, 19.4], [0.586, 1.878, 19.375], [8.3, 3.842, 17.528], [4.377, 3.572, 22.02], [5.802, 1.753, 19.396], [2.94, 7.071, 23.541], [5.791, 8.819, 21.533], [1.767, 0.136, 19.44], [9.628, 0.072, 22.015], [7.043, 5.321, 23.118], [3.263, 8.821, 21.726], [0.5, 3.573, 23.486], [4.378, 7.073, 22.017], [5.75, 0.072, 23.489], [0.499, 0.071, 23.488], [7.06, 10.444, 19.619], [5.899, 0.003, 16.361], [5.807, 3.121, 15.1], [9.628, 7.072, 22.014], [0.997, 5.385, 12.009], [3.172, 0.112, 18.054], [9.113, 9.9, 14.492], [6.826, 1.301, 17.549], [8.815, 1.143, 10.656], [2.162, 5.058, 13.47], [0.029, 1.069, 14.247], [8.634, 2.956, 15.686], [9.5, 5.442, 17.865], [1.909, 8.489, 17.779], [10.213, 7.128, 14.411], [7.252, 0.492, 14.97], [9.383, 6.221, 13.198], [9.041, 7.807, 15.517], [1.212, 6.37, 15.037], [3.945, 2.333, 14.822], [4.27, 1.851, 18.07], [5.191, 5.023, 15.967], [10.441, 1.792, 16.169], [7.317, 2.282, 14.624]]}, "structure_after_r2SCAN": {"cell_angstrom": [10.5, 10.5, 29.0], "elements": "O O O O Si O O Si O O O Si O O Si O O Si O O O O O O O O O O Si O Si O Si O O Si O Si O O O O Si O Si O O Si O O Si Si Si O O Si O O O O O Si Si O Si Si O Si Si Si O O O O O O O O O O O Hf Hf O Hf Hf O O O O O O O O O O O O O Hf O Hf O Hf O O O Hf O O O O Hf O O O O O Hf O Hf O Hf Hf Hf Hf Hf Hf Hf Hf O O O Hf Hf O O Hf O O O Hf O Hf O Sc Sc O O Sc O O O O Al O O O O Sc O Sc Sc Al", "tags": "10111101010011110011001101001001100010001001010101010111000000010100100111211111222121211122212122222212121112221111221211211111212212222222111211111111111111111111", "positions_angstrom": [[0.909, 1.866, 10.075], [8.316, 8.392, 5.635], [2.954, 3.461, 11.43], [0.37, 8.658, 13.648], [0.837, 1.955, 13.154], [0.059, 7.614, 11.243], [6.318, 6.711, 5.456], [3.239, 1.887, 11.622], [1.421, 1.264, 5.71], [5.601, 3.599, 11.191], [6.534, 1.057, 6.135], [5.37, 5.598, 6.148], [4.36, 9.388, 10.335], [4.211, 5.308, 9.948], [8.867, 10.117, 11.242], [10.312, 2.701, 12.166], [9.181, 1.003, 5.776], [1.27, 0.757, 9.007], [6.106, 0.978, 10.66], [7.244, 2.312, 12.797], [0.269, 9.429, 5.911], [5.67, 9.144, 5.943], [8.224, 9.812, 12.66], [3.106, 7.473, 9.18], [2.613, 5.385, 7.751], [1.648, 3.028, 14.094], [7.86, 4.992, 8.312], [8.038, 2.604, 7.493], [4.251, 4.507, 11.344], [3.978, 0.631, 5.911], [2.709, 4.539, 6.367], [9.141, 5.822, 10.51], [2.862, 8.761, 10.14], [3.137, 3.019, 6.664], [5.168, 0.045, 8.208], [8.206, 8.943, 8.535], [1.69, 9.75, 9.559], [0.126, 0.5, 6.294], [1.202, 4.577, 5.775], [2.591, 0.856, 8.08], [2.07, 1.143, 12.437], [9.595, 8.329, 7.957], [6.825, 8.054, 6.218], [4.042, 5.217, 12.792], [2.78, 1.459, 6.579], [3.681, 1.322, 10.202], [8.992, 4.563, 5.973], [10.122, 6.152, 11.755], [10.44, 6.802, 5.982], [4.564, 1.784, 12.656], [10.389, 5.257, 6.455], [0.772, 8.784, 12.058], [3.793, 6.082, 8.592], [0.002, 10.094, 11.512], [9.384, 3.473, 9.776], [6.024, 2.156, 11.813], [3.939, 5.173, 5.479], [8.042, 10.459, 7.97], [7.034, 8.044, 7.846], [0.086, 0.824, 7.906], [4.993, 6.322, 7.549], [9.786, 8.22, 6.341], [7.77, 4.099, 6.963], [8.258, 9.076, 10.132], [9.235, 4.966, 9.182], [4.898, 0.299, 9.785], [6.305, 4.276, 6.304], [5.329, 0.082, 6.585], [9.926, 2.287, 10.649], [7.97, 1.132, 6.858], [10.423, 5.112, 8.09], [2.349, 8.59, 11.701], [4.576, 7.196, 19.68], [9.37, 2.096, 17.849], [5.674, 7.186, 23.263], [9.584, 0.111, 16.287], [3.378, 4.035, 15.776], [4.493, 3.701, 19.688], [4.638, 9.379, 17.504], [7.096, 9.091, 17.067], [8.437, 1.934, 21.501], [1.717, 8.931, 22.89], [4.303, 0.183, 21.79], [4.448, 0.169, 19.657], [9.551, 3.684, 21.79], [5.746, 5.511, 19.215], [5.715, 5.429, 21.307], [1.919, 5.588, 17.776], [1.5, 2.143, 17.254], [6.9, 3.698, 18.813], [8.116, 7.18, 23.316], [2.864, 0.182, 23.314], [3.188, 5.433, 21.502], [7.12, 5.502, 16.602], [0.424, 7.184, 23.262], [4.016, 0.64, 15.589], [5.674, 3.682, 23.265], [0.467, 8.93, 21.305], [2.865, 3.682, 23.318], [1.716, 5.432, 22.89], [8.116, 0.182, 23.314], [6.969, 8.931, 22.891], [10.448, 7.152, 19.714], [1.717, 1.93, 22.89], [4.084, 6.822, 15.582], [0.465, 5.433, 21.304], [9.758, 0.214, 19.613], [0.533, 9.014, 19.141], [4.614, 5.164, 17.652], [3.188, 1.934, 21.501], [8.439, 8.932, 21.501], [8.436, 5.433, 21.5], [8.446, 0.115, 17.993], [1.745, 3.63, 19.391], [9.703, 3.752, 19.644], [9.36, 8.722, 18.098], [8.116, 3.684, 23.317], [5.715, 1.924, 21.308], [2.406, 7.005, 16.482], [0.464, 1.923, 21.306], [3.133, 3.732, 17.904], [6.998, 7.13, 18.869], [6.968, 1.93, 22.892], [5.743, 8.893, 19.132], [8.218, 7.275, 17.166], [0.434, 5.299, 19.188], [0.524, 1.99, 19.153], [8.288, 3.935, 17.419], [4.302, 3.683, 21.794], [5.695, 1.854, 19.163], [2.865, 7.182, 23.315], [5.716, 8.93, 21.307], [1.69, 0.273, 19.188], [9.553, 0.183, 21.788], [6.968, 5.432, 22.892], [3.188, 8.932, 21.5], [0.424, 3.684, 23.26], [4.303, 7.184, 21.791], [5.675, 0.183, 23.263], [0.424, 0.182, 23.262], [6.982, 10.536, 19.453], [5.831, -0.012, 16.143], [5.757, 3.149, 15.01], [9.553, 7.183, 21.788], [0.995, 5.34, 12.059], [3.127, 0.198, 17.823], [9.091, 9.883, 14.423], [6.689, 1.316, 17.353], [8.819, 1.12, 10.605], [2.155, 4.998, 13.533], [-0.024, 1.009, 14.127], [8.59, 3.036, 15.566], [9.486, 5.561, 17.662], [1.845, 8.625, 17.568], [10.217, 7.141, 14.352], [7.228, 0.544, 14.844], [9.363, 6.224, 13.172], [9.026, 7.872, 15.402], [1.213, 6.38, 14.967], [3.893, 2.39, 14.741], [4.164, 1.99, 17.844], [5.166, 5.142, 15.722], [10.369, 1.876, 15.987], [7.276, 2.334, 14.542]]}, "run_times": ["melt and quench of 2 cells with the learned potential PET-MAD, 64 runs (164 atoms): 2,057 to 5,938 s each on 4 vCPUs (AMD EPYC, Intel Xeon).", "r²SCAN relaxation, 128 runs (164 atoms): 103 to 852 s each on 16 vCPUs (AMD EPYC, Intel Xeon).", "HSE06 single point, 4 runs (164 atoms): 403 to 654 s each on 16 vCPUs (AMD EPYC)."]}